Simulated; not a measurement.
{"formula": "K2TiSb2Se6", "space_group": "C2/m", "property": "effective masses", "method": {"name": "r²SCAN+rVV10 without spin–orbit coupling or phonons, as the bare bands' conductivity masses, averaged over each edge's carriers at 300 K", "program": "The DFT code and BoltzTraP2 26.3.1", "known_error": "In our tests against HSE06 with spin–orbit coupling, r²SCAN's mean masses were 8% off for the electrons of 12 semiconductors and 13% off for the holes of nine, which were mostly too light."}, "notes": ["A carrier's mass is the harmonic mean over directions.", "The distance to the next band is the least at one k-point, among the states within 0.1 eV of the edge.", "Spin–orbit coupling on its heavy atoms can change the masses markedly.", "Values are capped at 50 mₑ. A heavier mass is only rough, and the interpolation's noise can make it far too light.", "Coordinates of k are in the reciprocal axes of the conventional cell.", "The remaining notes are on the crystal's structure and ground state.", "Without spin–orbit coupling, a narrow gap in r²SCAN+rVV10 of a compound of Sb, Te, Hg or Tl can be too wide as well as too narrow."], "structure": {"cell": {"a": 6.958, "b": 11.932, "c": 8.023, "beta": 108.03}, "sites": [["K", "4g", 0, 0.1742, 0], ["Ti", "2c", 0, 0, 0.5], ["Sb", "4h", 0, 0.3311, 0.5], ["Se", "4i", 0.2349, 0, 0.3053], ["Se", "8j", 0.2256, 0.1526, 0.6979]], "relaxed_in": "r²SCAN+rVV10", "starting_structure": "a calculated one from the Alexandria database"}, "values": {"electron_mass_mₑ": 2.8, "electron_masses_by_direction_mₑ": {"along a": 1.6, "along b": 2.3, "normal to the ab plane": "over 50"}, "electron_density_of_states_mass_mₑ": 8.6, "effective_density_of_conduction_states_at_300_K_per_cm3": 6.3e+20, "conduction_bottom_at": "zone-boundary point k = (0, 1, 0.5)", "distance_to_the_next_conduction_band_eV": 0.02, "hole_mass_mₑ": 0.23, "hole_masses_by_direction_mₑ": {"along b": 0.12, "along a": 0.24, "normal to the ab plane": 4.6}, "hole_density_of_states_mass_mₑ": 0.88, "effective_density_of_valence_states_at_300_K_per_cm3": 2.1e+19, "valence_top_at": "zone-boundary point k = (0.5, 0.5, 0)", "distance_to_the_next_valence_band_eV": 1.28}, "ground_state": {"method": "r²SCAN+rVV10", "program": "dft", "energy_above_hull_meV_per_atom": 15, "magnetic_order": "none"}, "notes_on_the_results": {"notes": ["Electrons, whose edge lies at the zone-boundary point k = (0, 1, 0.5): 1.63 mₑ along a, 2.29 along b and 53 normal to the ab plane, with a harmonic mean of 2.80. Their density-of-states mass, with all bands and valleys, is 8.61 mₑ. At the edge's own wavevector, the next band lies 0.14 eV higher. Among the states within 0.1 eV of the edge, that vertical distance falls to about 0.02 eV."]}, "run_times": {"this_property": ["r²SCAN+rVV10 single point with band energies, 6 runs (11 atoms, 84 k-points): from 14 s (bands at 262 k-points) to 48 s (bands at 320 k-points) on 16 vCPUs, summing to 3.0 min.", "BoltzTraP2, band interpolation and Boltzmann transport (11 atoms, 4 bands, 662 irreducible k-points): 36 s on 4 vCPUs (AMD EPYC).", "Together these used 50 vCPU-minutes."]}}